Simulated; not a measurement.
{"formula": "V2MoB6", "space_group": "P6/mmm", "property": "optical response and colour of a metal", "method": {"name": "r²SCAN", "program": "dft", "known_error": "In our tests on 21 metals, its reflectance near 633 nm missed the measured one by 4 percentage points in the median, but by 19 to 28 in copper, TiN and AuAl₂, and in an earlier test by 38 in VN."}, "notes": ["The spectrum is that of independent particles, without local fields or spin–orbit coupling. The free electrons' damping isn't calculated, but taken as 0.1 eV. The transitions between bands are smeared by 0.1 eV, and their lifetimes, which would smooth peaks and dips, are left out.", "A reflectance is a flat surface's at normal incidence, and the colour is that of its mirror reflection in daylight. They and ε are means over polarisations. The film is free-standing and has that mean ε, and the sunlight is AM1.5G. The sphere is far smaller than the wavelength, and a value for a range is a mean over photon energy.", "The lowest plasmon is taken as the first energy at which ε₁ rises through zero with an ε₂ under 2, or under 5 if that zero is sharp."], "structure": {"cell": {"a": 5.231, "c": 3.075}, "sites": [["V", "2c", "1/3", "2/3", 0], ["Mo", "1a", 0, 0, 0], ["B", "6k", 0.3374, 0, 0.5]], "relaxed_in": "r²SCAN", "starting_structure": "a calculated one from the Alexandria database"}, "values": {"unscreened_plasma_energy_of_free_electrons_eV": 5.64, "least_unscreened_plasma_energy_over_polarisations_eV": 5.08, "polarisation_of_plasmon_and_onset": "along c", "lowest_plasmon_eV": null, "interband_onset_eV": null, "reflectance_percent": {"450 nm": 49, "550 nm": 56, "633 nm": 70, "650 nm": 73}, "permittivity_at_633_nm": {"ε1": -13, "ε2": 15}, "interband_ε2": {"0.5 eV": 47, "0.75 eV": 40, "1 eV": 65, "1.25 eV": 52, "1.5 eV": 36, "2 eV": 14, "3 eV": 12, "5 eV": 8.2}, "plasmonic_quality_−ε1/ε2_at_633_nm": 0.91, "colour_CIELAB": {"L*": 81, "a*": 6, "b*": 8, "C*": 10}, "sunlight_absorbed_by_an_opaque_piece_percent": 32, "daylight_through_a_10_nm_film_percent": 28, "width_of_hyperbolic_range_eV": 0.0, "absorption_of_a_small_sphere_in_water_um2_per_um3": {"400 to 700 nm": 18, "700 to 1350 nm": 2.7}, "mean_interband_ε2_from_800_to_2500_nm": 48}, "ground_state": {"method": "r²SCAN", "program": "dft", "energy_above_hull_meV_per_atom": 64, "magnetic_order": "none"}, "notes_on_the_results": {"notes": ["The free electrons' plasma energy is 5.64 eV (5.1 across c and 6.6 along c). The plasmon is given for light polarised along c, where the crystal conducts best. That polarisation's ε₁ first rises through zero at 0.95 eV, but with an ε₂ of 62 that is too damped to count as a plasmon. That polarisation has no plasmon up to 24 eV.", "Up to 8 eV, the mean ε₂ of the transitions between bands has local peaks of 65 at 1.0 eV and 10 at 6.2 eV. For light polarised along c, the ε₂ of the transitions between bands is already over 1 at 0.3 eV, the lowest energy that is looked at, so no onset is given.", "At 633 nm, depending on the polarisation, it reflects 68% across c and 74% along c, a contrast of 6 points.", "The absorption of a small sphere of it in water has no strong, clear peak between 0.5 and 5 eV, but rises to 43 μm² per μm³ by 5 eV. The sphere's plasmon needs ε₁ near −3.5 and a small ε₂.", "From 6.47 eV to 7.35 eV, ε₁ is negative for one polarisation and positive for another, and that is the widest of several such stretches. But to count as hyperbolic it has to be larger in size than ε₂ in both, and no such range is 0.05 eV wide. Within that stretch it comes nearest at 7.00 eV, where ε is 2.4 + 8.3i across c and −1.1 + 7.5i along c."]}, "run_times": {"this_property": ["r²SCAN single point with independent-particle optics (9 atoms, 1,134 k-points, 73 bands, k·p interpolation between the k-points): 30 s on 4 vCPUs (AMD EPYC)."]}}